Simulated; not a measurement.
{"formula": "C11H11ClN2O", "space_group": "P2_1", "property": "relaxed structure and formation energy", "method": {"name": "r²SCAN+rVV10", "program": "dft", "known_error": "On molecular and organic crystals with hydrogen in our tests, none with a Hubbard U, it put 14 formation energies 0.1 eV per atom below their measured enthalpies, and made volumes 5% too small, on average. Its competing phases and elements may have used any of our builds. Put on one zero, their energies agreed within 0.13 meV per atom in nine of ten, but about one magnetic run in fifty ended in another state."}, "notes": ["The hull is built from a list of measured and predicted phases of these elements, in the same method. Most of those were relaxed by a learned potential and then loosely by DFT, which in a few left the potential's cell as it was.", "The formation energy leaves out zero-point energy, which matters with so much hydrogen, and in our tests those of compounds rich in N–H bonds lay 0.06 to 0.19 eV per atom below their measured enthalpies.", "The cohesive energy is relative to free atoms, and not to free molecules.", "An organic compound can lie far above the hull and still keep, since its bonds change only over high barriers.", "The groups are judged by their atoms' distances, and leave out bonds to metals.", "A label such as C1 counts that element's sites, in the structure's order.", "The formation energy is relative to graphite, H₂ molecules, O₂ molecules, N₂ molecules and Cl₂ molecules.", "Our list of phases has no other structure of this formula, so none was compared.", "In a crystal of molecules, the gap in r²SCAN+rVV10 was typically 35 to 45% narrower than by G₀W₀ in our tests."], "structure": {"cell": {"a": 6.5, "b": 6.692, "c": 11.423, "beta": 96.3}, "sites": [["C", "2a", 0.0527, 0, 0.0051], ["C", "2a", 0.1136, 0.0103, 0.8926], ["C", "2a", 0.1714, 0.6023, 0.5408], ["C", "2a", 0.1872, 0.0692, 0.0991], ["C", "2a", 0.3065, 0.0877, 0.8726], ["C", "2a", 0.3602, 0.09, 0.7485], ["C", "2a", 0.3796, 0.1482, 0.0826], ["C", "2a", 0.3758, 0.612, 0.3882], ["C", "2a", 0.3999, 0.5992, 0.592], ["C", "2a", 0.4382, 0.1565, 0.9693], ["C", "2a", 0.4333, 0.6143, 0.273], ["H", "2a", 0.0121, 0.9549, 0.8182], ["H", "2a", 0.0968, 0.4395, 0.9798], ["H", "2a", 0.0537, 0.6303, 0.3588], ["H", "2a", 0.0853, 0.7174, 0.5822], ["H", "2a", 0.0969, 0.457, 0.5501], ["H", "2a", 0.3118, 0.6376, 0.202], ["H", "2a", 0.3422, 0.0687, 0.5201], ["H", "2a", 0.4359, 0.4767, 0.6538], ["H", "2a", 0.4455, 0.7406, 0.6351], ["H", "2a", 0.4121, 0.7201, 0.0425], ["H", "2a", 0.4811, 0.204, 0.1568], ["O", "2a", 0.2134, 0.0642, 0.667], ["N", "2a", 0.184, 0.6485, 0.4168], ["N", "2a", 0.5036, 0.5732, 0.486], ["Cl", "2a", 0.11, 0.0573, 0.2396]], "relaxed_in": "r²SCAN+rVV10", "before_relaxation": {"source": "a measured one from the Crystallography Open Database", "space_group": "P2_1", "cell": {"a": 6.566, "b": 6.976, "c": 11.602, "beta": 94.98}, "sites": [["C", "2a", 0.063, 0, 0.0065], ["C", "2a", 0.1212, 0.0107, 0.8952], ["C", "2a", 0.1707, 0.6074, 0.5383], ["C", "2a", 0.1888, 0.0722, 0.0964], ["C", "2a", 0.3066, 0.0935, 0.8725], ["C", "2a", 0.361, 0.0999, 0.7491], ["C", "2a", 0.3736, 0.1554, 0.0773], ["C", "2a", 0.3755, 0.6123, 0.3863], ["C", "2a", 0.3939, 0.6061, 0.5867], ["C", "2a", 0.4308, 0.165, 0.9651], ["C", "2a", 0.4355, 0.6132, 0.2734], ["H", "2a", 0.0351, 0.9619, 0.8343], ["H", "2a", 0.0611, 0.444, 0.9796], ["H", "2a", 0.089, 0.6255, 0.371], ["H", "2a", 0.0975, 0.7141, 0.5689], ["H", "2a", 0.103, 0.4887, 0.556], ["H", "2a", 0.3358, 0.6229, 0.2117], ["H", "2a", 0.389, 0.0945, 0.524], ["H", "2a", 0.4248, 0.4947, 0.6351], ["H", "2a", 0.4286, 0.7213, 0.6308], ["H", "2a", 0.4447, 0.7207, 0.0482], ["H", "2a", 0.4585, 0.2043, 0.1387], ["O", "2a", 0.2159, 0.0857, 0.6706], ["N", "2a", 0.1841, 0.6275, 0.4153], ["N", "2a", 0.4995, 0.5986, 0.482], ["Cl", "2a", 0.1138, 0.0608, 0.236]]}}, "values": {"formation_energy_eV_per_atom": -0.139, "energy_above_hull_meV_per_atom": 230, "cohesive_energy_eV_per_atom": 4.92, "band_gap_eV": 2.85, "gap_is_direct": true, "least_direct_gap_eV": 2.85, "density_g_per_cm3": 1.5, "volume_Å3_per_atom": 9.5, "magnetic_order": "none", "covalent_groups_of_non_metals_per_formula_unit": {"C11H11ClN2O": 1}, "dimensions_of_bonding": 0, "is_polar": true, "nearest_neighbours_Å": {"H–N": 1.01, "C–H": 1.08, "C–O": 1.27, "C–N": 1.34, "C–C": 1.39, "C–Cl": 1.73}, "neighbours": {"C1, C2, C7, C10 and C11": "1 H at 1.08 Å and 2 C at 1.39 to 1.41 Å (C–C–C 119 to 121°)", "C3 and C9": "2 H at 1.09 to 1.10 Å (109° apart), 1 N at 1.46 Å and 1 C at 1.54 Å (N–C–C 102 to 103°)", "C4": "2 C at 1.39 Å (121° apart) and 1 Cl at 1.73 Å", "C5": "3 C (2 at 1.40 and 1 at 1.50 Å)", "C6": "1 O at 1.27 Å and 2 C at 1.40 and 1.50 Å", "C8": "2 N at 1.34 and 1.35 Å and 1 C at 1.41 Å", "H1, H2, H4, H5, H6, H8, H9, H10 and H11": "1 C at 1.08 to 1.10 Å", "H3 and H7": "1 N at 1.01 to 1.02 Å, facing 1 O at 1.78 to 1.96 Å (N–H···O 125 to 149°)", "O": "1 C at 1.27 Å", "N1 and N2": "1 H at 1.01 to 1.02 Å and 2 C at 1.34 to 1.46 Å (C–N–C 110 to 112°)", "Cl": "1 C at 1.73 Å"}, "lowest_mixture_of_other_formulas": [{"formula": "C", "share_of_atoms": 0.404}, {"formula": "NH3·H2O", "space_group": "Pbca", "share_of_atoms": 0.269, "formation_energy_eV_per_atom": -0.675}, {"formula": "NH4Cl", "space_group": "P-43m", "share_of_atoms": 0.231, "formation_energy_eV_per_atom": -0.706, "structure_is_from": "the Materials Project"}, {"formula": "CH4", "space_group": "I-43m", "share_of_atoms": 0.096, "formation_energy_eV_per_atom": -0.258, "structure_is_from": "the Materials Project"}], "energy_above_that_mixture_meV_per_atom": 230}, "measured": ["Measured at 294 K: a = 6.566 Å, b = 6.976 Å, c = 11.602 Å and β = 94.98° (Acta Crystallographica E, 2006; COD 2209505). The relaxed volume is 6.7% smaller. In the measured cell, the relaxed fractional coordinates put every atom but H within 0.19 Å of its measured place, and every H within 0.34 Å. A measured place of H is often rough, above all where it was found with X-rays, which hardly see H and put it too near the atom that it is bonded to."], "notes_on_the_results": {"notes": ["DFT reaches this structure both by itself and after a learned potential has taken the relaxation's first steps. No distortion of lower symmetry was looked for, except any that an order of spins or orbitals brings, so the crystal may be unstable against one.", "Its volume ends 7% smaller than in the measured structure from which it began. The calculation leaves out thermal and zero-point expansion.", "The strongest bonds, judged by their lengths, form separate C₁₁H₁₁ON₂Cl groups, and the shortest contact between those is H–O at 1.78 Å. Between atoms other than H it is O–N at 2.71 Å.", "No moments survive from a start with parallel spins.", "The band gap is direct, at the zone-boundary point k = (0.5, 0, 0). The valence bands are as high at a point near k = (0.5, 0, −0.33), to within 0.01 eV. Here k is in the reciprocal axes of the conventional cell."]}, "run_times": {"relaxation_and_ground_state": ["The learned potential PET-MAD, first guess at the structure, which DFT may not use (52 atoms): 29 s on 4 vCPUs (Intel Xeon).", "r²SCAN+rVV10 single point, 2 runs (52 atoms, spin-polarised): 16 s (16 k-points) and 21 s (24 k-points) on 16 vCPUs (AMD EPYC).", "r²SCAN+rVV10 relaxation, 5 runs (52 atoms): from 11 s (24 k-points, 2 steps) to 33 s (16 k-points, 15 steps) on 16 vCPUs (AMD EPYC), summing to 1.8 min.", "r²SCAN+rVV10 single point with band energies, 3 runs (52 atoms, 24 k-points): from 11 s (bands at 28 k-points) to 29 s (bands at 76 k-points) on 16 vCPUs (AMD EPYC), summing to 53 s.", "Together these used 55 vCPU-minutes."]}}